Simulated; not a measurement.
{"formula": "La3CuGaSe7", "space_group": "P6_3", "property": "Bader charges", "method": {"name": "r²SCAN+rVV10, with Bader's analysis of the density", "program": "our DFT code", "known_error": "In our tests on over 100 crystals, our DFT code's and VASP's mean charges of an element differed by 0.01 e in the median, and by about 0.3 e at most, in perchlorates, where our DFT code's match a calculation with all the electrons."}, "notes": ["Sites are numbered by element in the order of the structure's list, and are given only where an element's atoms differ by 0.05 e or more.", "A Bader charge is not an oxidation state: in a salt it's usually smaller, and in an alloy it also counts how the atoms share the space.", "Our own script averages the atoms' charges, and gives any maximum of the density on a bond between two like atoms of a non-metal or metalloid to those atoms.", "Electrons between the atoms, as in an electride, count as an atom's unless the density has a maximum there."], "values": {"mean_charges_e": {"La": 1.85, "Cu": 0.34, "Ga": 1.06, "Se": -0.99}, "charges_of_unlike_sites_e": {"Se1": -1.02, "Se2": -0.95, "Se3": -1.02}, "mean_basin_volumes_Å3": {"La": 21.4, "Cu": 14.6, "Ga": 13.3, "Se": 30.1}}, "structure": {"cell": {"a": 10.644, "c": 6.172}, "sites": [["La", "6c", 0.1383, 0.3662, 0], ["Cu", "2a", 0, 0, 0.4756], ["Ga", "2b", "1/3", "2/3", 0.5867], ["Se", "2b", "1/3", "2/3", 0.2049], ["Se", "6c", 0.0932, 0.5759, 0.7322], ["Se", "6c", 0.0954, 0.2522, 0.4868]], "relaxed_in": "r²SCAN+rVV10", "starting_structure": "a calculated one from the Materials Project"}, "ground_state": {"method": "r²SCAN+rVV10", "program": "our DFT code", "energy_above_hull_meV_per_atom": 23, "magnetic_order": "none"}, "notes_on_the_results": {"notes": ["The remaining notes are on the crystal's structure and ground state.", "The ground state's Fermi level lies about 0.3 eV below a gap of about 1.9 eV, with 2 holes between them for every 24 atoms."]}, "run_times": {"this_property": ["Our DFT code, r²SCAN+rVV10 single point with Bader charges (24 atoms, 200 k-points): 58 s on 16 vCPUs (AMD EPYC)."]}}